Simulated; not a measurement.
{"formula": "Y2Pt3GaGe4", "space_group": "P-4m2", "property": "orbital make-up of the electronic states", "method": {"name": "r²SCAN, with Löwdin's projections of the states", "program": "our DFT code", "known_error": "In our tests on 61 crystals, our DFT code and VASP agreed within 0.05 eV on a centre and 1 point on a share nine times in ten, but another choice of orbitals often changes a share by 10 to 60% of itself, and typically moves a centre by 0.1 eV, or by 0.3 for an early metal's d and 0.7 for a metal's p."}, "notes": ["Our DFT code projects the states on free atoms' orbitals, made orthogonal by Löwdin's method, and our own script averages over energy, so counts and shares are approximate.", "A shell's centre is the mean energy of the middle 80% of its filled states, over all its element's atoms, and its marks are the means around their 10% and 90% points. Its count includes its share of the bonds, so a formally empty shell has one too.", "Energies are from the Fermi level, and states are counted down to −12 eV, or −17 for Y 4d, Ga 4s, Ga 4p, Ge 4s and Ge 4p. A shell may have gaps between its marks, so its centre is a mean and needn't be a level. Weight in a distant band can pull a mark far out, and the centre too.", "Densities of states are of both spins, and are converged to about 5%, except beside narrow peaks and in dips. Those at the Fermi level are averaged over about 0.1 eV, so beside a steep edge they take in its tail.", "The rest of the states lies in shells that aren't named, such as most elements' outer s, or in no orbital, as between the atoms. Most metals' empty p shells aren't projected on, so their neighbours' counts and shares take in part of that weight.", "The d shell of Y is wide enough to take in part of the neighbours' states, so its weight in the filled states and at the Fermi level can be too high.", "These states are calculated without spin–orbit coupling, which would split Pt 5d."], "structure": {"cell": {"a": 4.087, "c": 11.003}, "sites": [["Y", "2g", 0, 0.5, 0.2446], ["Pt", "1a", 0, 0, 0], ["Pt", "2g", 0, 0.5, 0.6378], ["Ga", "1b", 0.5, 0.5, 0], ["Ge", "1c", 0.5, 0.5, 0.5], ["Ge", "1d", 0, 0, 0.5], ["Ge", "2g", 0, 0.5, 0.8574]], "relaxed_in": "r²SCAN", "starting_structure": "a calculated one from the Alexandria database"}, "values": {"filled_shells": {"Y 4d": {"electrons_per_atom": 2.0, "centre_eV": -2.94, "lower_mark_eV": -8.2, "upper_mark_eV": -0.5}, "Pt 5d": {"electrons_per_atom": 9.0, "centre_eV": -4.14, "lower_mark_eV": -6.1, "upper_mark_eV": -2.0}, "Ga 4s": {"electrons_per_atom": 1.0, "centre_eV": -7.79, "lower_mark_eV": -11.6, "upper_mark_eV": -2.4}, "Ga 4p": {"electrons_per_atom": 2.2, "centre_eV": -4.95, "lower_mark_eV": -10.4, "upper_mark_eV": -1.2}, "Ge 4s": {"electrons_per_atom": 1.4, "centre_eV": -9.46, "lower_mark_eV": -11.9, "upper_mark_eV": -3.0}, "Ge 4p": {"electrons_per_atom": 2.9, "centre_eV": -4.19, "lower_mark_eV": -7.9, "upper_mark_eV": -0.9}}, "states_at_the_fermi_level_per_eV_per_atom": 0.24, "mean_states_per_eV_per_atom_in_ranges_from_the_fermi_level": {"−1.5 to 0 eV": 0.41, "−0.3 to 0 eV": 0.24, "0 to 0.3 eV": 0.24, "0 to 1.5 eV": 0.3}, "shares_at_the_fermi_level_percent": {"Ge 4p": 29, "Y 4d": 29, "Pt 5d": 19, "Ge 4s": 5, "Ga 4p": 5, "Ga 4s": 2, "the rest": 10}, "states_at_the_fermi_level_per_eV_per_atom_of_its_element": {"Y 4d": 0.34, "Pt 5d": 0.15, "Ga 4s": 0.055, "Ga 4p": 0.12, "Ge 4s": 0.032, "Ge 4p": 0.17}}, "ground_state": {"method": "r²SCAN", "program": "our DFT code", "energy_above_hull_meV_per_atom": 56, "magnetic_order": "none"}, "notes_on_the_results": {"notes": ["Within 1.5 eV of the Fermi level the density of states, per eV and atom and averaged over about 0.1 eV, is highest (0.64) at the upper end of that range. Within 1.5 eV of the Fermi level it is lowest (0.21) at +0.30 eV."]}, "run_times": {"this_property": ["Our DFT code, r²SCAN single point with density of states (10 atoms, 324 k-points, 1,536-point k-mesh for the density of states): 39 s on 16 vCPUs (AMD EPYC)."]}}